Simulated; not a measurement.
{"series": "Ir(acac)(CO)2* → Ir(CH3C(O)CHC(CH2)O)(CO)2* + H* (acac is acetylacetonate, C5H7O2), on the clean faces of conductors", "what_changes": "the face", "about": "These values are gathered from the members' own records, and the series may have further members that aren't given here. A pair of members is compared in the methods that have both. The methods disagree on it if two put it in opposite orders, each by more than any stated margin, and it's otherwise too close to tell if one is within that margin. Signs are counted likewise. A percentage is null where the mean size is within the margin. Agreement between methods doesn't show that they're right.", "quantities": [{"quantity": "the reaction's energy, in eV", "methods_and_checks": ["Plane-wave PAW DFT. rev-vdW-DF2 made the structures and vibrations, from starts that learned potentials proposed, and r²SCAN+rVV10, optB88-vdW and RPBE are single points on those structures. optB88-vdW is close kin to rev-vdW-DF2, so their agreement shows little, and RPBE has no dispersion, so it binds large fragments too weakly. A star marks what is adsorbed. Each fragment is alone in its cell on a clean face, where a film that grows is crowded and rough. Energies are electronic, with no zero-point energy unless they say so. Against 9 binding energies of H, O and small molecules on Ru, Rh and Ir, derived from measurements, the mean absolute error was 0.33 eV (29% of the mean size) in rev-vdW-DF2, 0.49 (43%) in r²SCAN+rVV10, 0.33 (29%) in optB88-vdW and 0.29 (25%) in RPBE. In rev-vdW-DF2, all of them were too strong. RPBE's error is mostly that of NH₃ and two alkanes, which it binds too weakly or not at all. In rev-vdW-DF2, 7 differences between them of over 0.2 eV (0.61 on average) were 25% off, and 100% had the right sign. So rev-vdW-DF2 missed our pass mark (0.2 eV and 25%, with differences under 50% off and 85% right in sign). Trends between faces are barely tested. No measured case had a halogen, a precursor or a large ligand, or was on Mo or a compound. In all 26 whole reactions that were checked against tabulated enthalpies (of metal halides, carbonyls and RuO₄), all four methods put the way from the gaseous precursor to the film too far uphill, by a mean 1.6 to 1.9 eV a molecule (47% to 57% of the mean size). Their spread doesn't show this error, and how it's shared among the steps is unknown."], "members": [{"member": "Ir(100)", "rev-vdW-DF2": -0.82, "r²SCAN+rVV10": -1.06, "optB88-vdW": -0.74, "RPBE": -0.62}, {"member": "IrAl(110)", "rev-vdW-DF2": -0.55, "r²SCAN+rVV10": -0.6, "optB88-vdW": -0.47, "RPBE": 0.13}, {"member": "IrSi(011)", "note": "Ir(CH3C(O)CHC(CH2)O)(CO)2* is 0.51 eV higher in rev-vdW-DF2 in the lowest pose found with no bond past the usual limit.", "rev-vdW-DF2": -0.28, "r²SCAN+rVV10": -0.5, "optB88-vdW": -0.24, "RPBE": -0.41}], "agreement": {"margin": 0.05, "all methods but RPBE": {"on_each_member's_sign": {"agree": 3, "disagree": 0}, "on_each_pair's_order": {"agree": 3, "disagree": 0}}, "all methods": {"on_each_member's_sign": {"agree": 2, "disagree": 1}, "on_each_pair's_order": {"agree": 2, "disagree": 1}}, "r²SCAN+rVV10 against rev-vdW-DF2": {"on_each_member's_sign": {"agree": 3, "disagree": 0}, "on_each_pair's_order": {"agree": 3, "disagree": 0}, "mean_difference": -0.17, "mean_absolute_difference_as_percent_of_the_mean_size": 30.9, "mean_absolute_difference_in_changes_between_members_as_percent_of_their_mean_size": 35.2}, "optB88-vdW against rev-vdW-DF2": {"on_each_member's_sign": {"agree": 3, "disagree": 0}, "on_each_pair's_order": {"agree": 3, "disagree": 0}, "mean_difference": 0.0667, "mean_absolute_difference_as_percent_of_the_mean_size": 12.1, "mean_absolute_difference_in_changes_between_members_as_percent_of_their_mean_size": 7.4}, "RPBE against rev-vdW-DF2": {"on_each_member's_sign": {"agree": 2, "disagree": 1}, "on_each_pair's_order": {"agree": 2, "disagree": 1}, "mean_difference": 0.25, "mean_absolute_difference_as_percent_of_the_mean_size": 61.2, "mean_absolute_difference_in_changes_between_members_as_percent_of_their_mean_size": 150.0}}}, {"quantity": "the barrier, as the rise from the reactants to the highest of them, the top and the products, in eV", "methods_and_checks": ["Plane-wave PAW DFT. rev-vdW-DF2 made the structures and vibrations, from starts that learned potentials proposed, and r²SCAN+rVV10, optB88-vdW and RPBE are single points on those structures. optB88-vdW is close kin to rev-vdW-DF2, so their agreement shows little, and RPBE has no dispersion, so it binds large fragments too weakly. A star marks what is adsorbed. Each fragment is alone in its cell on a clean face, where a film that grows is crowded and rough. Energies are electronic, with no zero-point energy unless they say so. Against 15 barriers of small molecules on Ru, Rh, Ir and NiAl, derived from measurements (three are those of functionals that match molecular beams, one of them RPBE), the mean absolute error was 0.41 eV (46% of the mean size) in rev-vdW-DF2, 0.50 (55%) in r²SCAN+rVV10, 0.35 (39%) in optB88-vdW and 0.16 (18%) in RPBE. On average rev-vdW-DF2 put the 7 from the gas 0.56 eV (77%) too low, the 5 splittings on the surface 0.29 eV (31%) too low and the 3 recombinations 0.28 eV (22%) too high. In rev-vdW-DF2, 29 differences between them of over 0.2 eV (0.87 on average) were 58% off, and 86% had the right sign. So rev-vdW-DF2 missed our pass mark (0.2 eV and 25%, with differences under 50% off and 85% right in sign). RPBE met it. Trends between faces are barely tested. No measured case had a halogen, a precursor or a large ligand, or was on Mo or a silicide. In all 26 whole reactions that were checked against tabulated enthalpies (of metal halides, carbonyls and RuO₄), all four methods put the way from the gaseous precursor to the film too far uphill, by a mean 1.6 to 1.9 eV a molecule (47% to 57% of the mean size). Their spread doesn't show this error, and how it's shared among the steps is unknown."], "members": [{"member": "Ir(100)", "note": "On PET-MAD the molecule broke as it landed in 39 of 112 tries, so it probably also has a faster way to split than this one.", "rev-vdW-DF2": 0.59, "r²SCAN+rVV10": 0.52, "optB88-vdW": 0.68, "RPBE": 0.73}, {"member": "IrAl(110)", "rev-vdW-DF2": 0.75, "r²SCAN+rVV10": 0.77, "optB88-vdW": 0.84, "RPBE": 1.39}, {"member": "IrSi(011)", "note": "Ir(CH3C(O)CHC(CH2)O)(CO)2* is 0.51 eV higher in rev-vdW-DF2 in the lowest pose found with no bond past the usual limit.", "rev-vdW-DF2": 0.45, "r²SCAN+rVV10": 0.35, "optB88-vdW": 0.45, "RPBE": 0.62}], "agreement": {"margin": 0.05, "all methods but RPBE": {"on_each_member's_sign": {"agree": 3, "disagree": 0}, "on_each_pair's_order": {"agree": 3, "disagree": 0}}, "all methods": {"on_each_member's_sign": {"agree": 3, "disagree": 0}, "on_each_pair's_order": {"agree": 3, "disagree": 0}}, "r²SCAN+rVV10 against rev-vdW-DF2": {"on_each_member's_sign": {"agree": 3, "disagree": 0}, "on_each_pair's_order": {"agree": 3, "disagree": 0}, "mean_difference": -0.05, "mean_absolute_difference_as_percent_of_the_mean_size": 10.6, "mean_absolute_difference_in_changes_between_members_as_percent_of_their_mean_size": 40.0}, "optB88-vdW against rev-vdW-DF2": {"on_each_member's_sign": {"agree": 3, "disagree": 0}, "on_each_pair's_order": {"agree": 3, "disagree": 0}, "mean_difference": 0.06, "mean_absolute_difference_as_percent_of_the_mean_size": 10.1, "mean_absolute_difference_in_changes_between_members_as_percent_of_their_mean_size": 30.0}, "RPBE against rev-vdW-DF2": {"on_each_member's_sign": {"agree": 3, "disagree": 0}, "on_each_pair's_order": {"agree": 3, "disagree": 0}, "mean_difference": 0.317, "mean_absolute_difference_as_percent_of_the_mean_size": 53.1, "mean_absolute_difference_in_changes_between_members_as_percent_of_their_mean_size": 166.7}}}]}